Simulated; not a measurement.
{"formula": "NbCo4Ir", "space_group": "F-43m", "property": "orbital make-up of the electronic states", "method": {"name": "r²SCAN, with Löwdin's projections of the states", "program": "our DFT code", "known_error": "In our tests on 61 crystals, our DFT code and VASP agreed within 0.05 eV on a centre and 1 point on a share nine times in ten, but another choice of orbitals often changes a share by 10 to 60% of itself, and typically moves a centre by 0.1 eV, or by 0.3 for an early metal's d and 0.7 for a metal's p."}, "notes": ["Our DFT code projects the states on free atoms' orbitals, made orthogonal by Löwdin's method, and our own script averages over energy, so counts and shares are approximate.", "A shell's centre is the mean energy of the middle 80% of its filled states, over all its element's atoms, and its marks are the means around their 10% and 90% points. Its count includes its share of the bonds, so a formally empty shell has one too.", "Energies are from the Fermi level, and states are counted down to −12 eV, or −17 for Nb 4d. A shell may have gaps between its marks, so its centre is a mean and needn't be a level. Weight in a distant band can pull a mark far out, and the centre too.", "Densities of states are of both spins, and are converged to about 5%, except beside narrow peaks and in dips. Those at the Fermi level are averaged over about 0.1 eV, so beside a steep edge they take in its tail.", "The rest of the states lies in shells that aren't named, such as most elements' outer s, or in no orbital, as between the atoms. Most metals' empty p shells aren't projected on, so their neighbours' counts and shares take in part of that weight.", "These states are calculated without spin–orbit coupling, which would split Ir 5d.", "The remaining notes are on the crystal's structure and ground state.", "r²SCAN puts the magnetic metals Cr, Fe and Co too low in energy beside many of their compounds, so one that has been made can seem unstable, most of all where that element is among its competing phases.", "r²SCAN can give a metal moments that are too large, or that the real one lacks, and can choose the wrong order."], "values": {"filled_shells": {"Nb 4d": {"electrons_per_atom": 4.5, "centre_eV": -2.99, "lower_mark_eV": -5.9, "upper_mark_eV": -0.5}, "Co 3d": {"electrons_per_atom": 7.7, "centre_eV": -3.18, "lower_mark_eV": -5.3, "upper_mark_eV": -1.1}, "Ir 5d": {"electrons_per_atom": 8.0, "centre_eV": -3.34, "lower_mark_eV": -5.5, "upper_mark_eV": -1.1}}, "states_at_the_fermi_level_per_eV_per_atom": 0.81, "mean_states_per_eV_per_atom_in_ranges_from_the_fermi_level": {"−1.5 to 0 eV": 0.85, "−0.3 to 0 eV": 0.59, "0 to 0.3 eV": 1.24, "0 to 1.5 eV": 1.03}, "shares_at_the_fermi_level_percent": {"Co 3d": 73, "Nb 4d": 12, "Ir 5d": 8, "the rest": 7}, "states_at_the_fermi_level_per_eV_per_atom_of_its_element": {"Nb 4d": 0.59, "Co 3d": 0.89, "Ir 5d": 0.37}}, "structure": {"cell": {"a": 6.674}, "sites": [["Nb", "4a", 0, 0, 0], ["Co", "16e", 0.6246, 0.6246, 0.6246], ["Ir", "4c", 0.25, 0.25, 0.25]], "relaxed_in": "r²SCAN", "starting_structure": "a calculated one from the Alexandria database"}, "ground_state": {"method": "r²SCAN", "program": "our DFT code", "energy_above_hull_meV_per_atom": 16, "magnetic_order": "ferromagnetic"}, "notes_on_the_results": {"notes": ["Within 1.5 eV of the Fermi level the density of states, per eV and atom and averaged over about 0.1 eV, is highest (1.41) at +0.40 eV. It stays above half of that from −0.03 to +1.03 eV. Within 1.5 eV of the Fermi level it is lowest (0.49) at +1.15 eV."]}, "run_times": {"this_property": ["Our DFT code, r²SCAN single point with density of states (6 atoms, 9×9×9 k-mesh, 17×17×17 k-mesh for the density of states, spin-polarised): 71 s on 4 vCPUs (AMD EPYC)."]}}